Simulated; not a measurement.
{"step": "CH3C(CH2)CH3* → CH3C(CH)CH3* + H*", "face": "D0₂₃-ZrAl₃(110)", "about": "Part of a network of reactions for the thermal atomic layer deposition of ZrAl3 on itself. The slab was cut from the crystal at rev-vdW-DF2's lattice (a = 4.007, c = 17.296 Å), and is 8.6 Å thick, with its lowest 57% of atoms held and Al outermost. In rev-vdW-DF2 it had the lowest surface energy of 26 endings of 5 low-index faces that aren't polar, each in its smallest cell, at chemical potentials midway between those of the film's equilibria with its two neighbouring solids. In rev-vdW-DF2's tests of this slab with Cl, CO and an adatom, a finer k-mesh than the energies' moved an energy of adsorption by up to 0.03 eV (1.9%), a wider cell (where the site was the same) by 0.01 eV (0.7%), and more held layers by 0.05 eV (3.6%), where the percentages are of those energies' mean size. The film is taken to be this form of the crystal, though it may grow in another, or be amorphous.", "method": "Plane-wave PAW DFT in our DFT code. rev-vdW-DF2 made the structures and vibrations, from starts that learned potentials proposed, and r²SCAN+rVV10, optB88-vdW and RPBE are single points on those structures. optB88-vdW is close kin to rev-vdW-DF2, so their agreement shows little, and RPBE has no dispersion, so it binds large fragments too weakly. A star marks what is adsorbed. Each fragment is alone in its cell on a clean face, where a film that grows is crowded and rough. Energies are electronic, with no zero-point energy unless they say so. The slab is Al66Zr18, with its lowest 48 atoms held, in a cell of 1.47 nm² by 27.5 Å, with a dipole correction. Its k-mesh is 2×2 shifted for structures and 3×3 shifted for energies, which are extrapolated from a Gaussian smearing of 0.2 eV. Each energy had a search for lower electronic states. rev-vdW-DF2's also tested for a magnet, and the other methods have spin only where it found one. Wavenumbers are with the slab held still, so by the reduced mass the stretch of a bond to one of its atoms is too low, by up to about half where that atom is much the lighter. Reactants and products are each at their lowest found, and apart, from runs that aren't among those timed here. Free molecules and solids were relaxed in rev-vdW-DF2 too, in cells and meshes of their own, and each method has one cutoff for them and the slab. Atoms count as bonded within 1.22 times the sum of their covalent radii plus 0.1 Å, and hollows of different stacking aren't told apart.", "search": "The learned potential PET-MAD began 18 scans and 40 guesses with the bonds half made, and refined the lowest, which it also tried at 24 other places. Another learned potential climbed from 32 copies of the lowest tops. DFT tried 4 of the lowest paths, and a lower one may exist. Moves between sites and conformers are taken to be faster than the step. One calculator jumped between all these structures, which is the likely cause of any warning on its trajectory's energy.", "known_errors": ["Against 15 barriers of small molecules on Ru, Rh, Ir and NiAl, derived from measurements (three are those of functionals that match molecular beams, one of them RPBE), the mean absolute error was 0.41 eV (46% of the mean size) in rev-vdW-DF2, 0.50 (55%) in r²SCAN+rVV10, 0.35 (39%) in optB88-vdW and 0.16 (18%) in RPBE. On average rev-vdW-DF2 put the 7 from the gas 0.56 eV (77%) too low, the 5 splittings on the surface 0.29 eV (31%) too low and the 3 recombinations 0.28 eV (22%) too high. In rev-vdW-DF2, 29 differences between them of over 0.2 eV (0.87 on average) were 58% off, and 86% had the right sign. So rev-vdW-DF2 missed our pass mark (0.2 eV and 25%, with differences under 50% off and 85% right in sign). RPBE met it. Trends between faces are barely tested. No measured case had a halogen, a precursor or a large ligand, or was on Mo or a silicide.", "A random 162 steps were searched again on PET-MAD alone, about three times as hard and from another seed. In rev-vdW-DF2 its top was over 0.1 eV lower (about 14% of a typical barrier) in 24, and that much higher in 11. Only 10 of the lower ones were converged saddles that lead to the products, and those were at most 0.5 eV lower.", "As a test of the program alone, VASP made r²SCAN+rVV10 single points on the same structures for 1099 steps of smaller fragments without spin. Its barriers differed from our DFT code's by a mean 0.004 eV (0.6% of their mean size), and by at most 0.03."], "outcome": "The top is a saddle that was converged on DFT's forces, with a negative curvature along its mode. DFT relaxations from its two sides gave the structures before and after it. Those could stop at 0.05 eV/Å, so either may be a shelf and no true minimum.", "top_above_the_reactants_eV": {"rev-vdW-DF2": 1.32, "r²SCAN+rVV10": 1.41, "optB88-vdW": 1.39, "RPBE": 1.57, "range": "0.25 eV, 18% of their mean size (0.09 eV without RPBE)"}, "top_above_the_free_molecule_eV": {"rev-vdW-DF2": 0.44, "r²SCAN+rVV10": 0.54, "optB88-vdW": 0.43, "RPBE": 1.5, "range": "1.07 eV, 147% of their mean size (0.11 eV without RPBE)", "signs": "agree"}, "reaction_energy_eV": {"rev-vdW-DF2": 0.06, "r²SCAN+rVV10": -0.05, "optB88-vdW": 0.1, "RPBE": 0.0, "range": "0.15 eV, of values near zero (0.15 eV without RPBE)", "signs": "differ"}, "rates": {"about": "By transition-state theory, at kT/h over the highest in free energy of the top and the two sides, with no tunnelling, diffusion or count of equivalent paths. Where two fragments meet, a constant is per site, and is to be multiplied by both coverages. The adsorbate's atoms vibrate harmonically on a rigid slab, with imaginary modes and those under 50 cm⁻¹ raised to that, which understates the entropy of what is loosely bound.", "°C": [200, 300, 400], "forward": {"rev-vdW-DF2_zero_point_change_to_the_top_eV": -0.19, "rev-vdW-DF2_prefactor_over_the_top_at_300_°C_per_s": "6.3e+12", "log10_rate_constant_per_s": {"rev-vdW-DF2": [0.6, 2.8, 4.4], "r²SCAN+rVV10": [-0.3, 2.0, 3.7], "optB88-vdW": [-0.1, 2.2, 3.9], "RPBE": [-2.0, 0.6, 2.5], "range": [2.6, 2.2, 1.9], "range_without_RPBE": [0.9, 0.8, 0.7]}}, "backward": {"rev-vdW-DF2_zero_point_change_to_the_top_eV": -0.06, "rev-vdW-DF2_prefactor_over_the_top_at_300_°C_per_s": "9.7e+11", "log10_rate_constant_per_s": {"rev-vdW-DF2": [-0.8, 1.4, 3.0], "r²SCAN+rVV10": [-2.9, -0.3, 1.6], "optB88-vdW": [-1.1, 1.2, 2.8], "RPBE": [-4.0, -1.2, 0.8], "range": [3.2, 2.6, 2.2], "range_without_RPBE": [2.1, 1.7, 1.4]}}, "from_the_gas": {"about": "Of an ideal gas that is trapped at every collision, and then either leaves or takes this step, on 15 sites a nm².", "collisions_per_site_and_s_at_10_Pa": [11000.0, 9800.0, 9000.0], "log10_chance_per_collision": {"rev-vdW-DF2": [-7.8, -7.2, -6.7], "r²SCAN+rVV10": [-8.9, -8.1, -7.5], "optB88-vdW": [-7.8, -7.2, -6.7], "RPBE": [-19.1, -16.5, -14.7], "range": [11.3, 9.3, 8.0], "range_without_RPBE": [1.1, 0.9, 0.8]}}}, "in_rev-vdW-DF2": {"apart": {"CH3C(CH2)CH3*": "C to 1 Al (×2)", "CH3C(CH)CH3*": "C to 2 Al", "H*": "H to 2 Al"}, "along_the_path": {"before": {"eV_against_the_top_on_the_structures_mesh": -0.89, "parting_C1–H3_Å": 1.14, "bonded": "C to 1 Al (×2); H to 1 Zr"}, "top": {"eV_against_the_top_on_the_structures_mesh": 0.0, "parting_C1–H3_Å": 1.83, "bonded": "C to 1 Al and 1 Zr; H to 1 Al and 1 Zr; C to 1 Al"}, "after": {"eV_against_the_top_on_the_structures_mesh": -0.63, "parting_C1–H3_Å": 2.94, "bonded": "C to 2 Al; H to 2 Al and 1 Zr; C to 1 Al"}}, "at_the_top": {"bonds_to_the_slab_Å": {"C1–Al(s)": [1.97], "C1–Zr(s)": [2.76], "H3–Zr(s)": [1.98], "H3–Al(s)": [2.0], "C4–Al(s)": [2.02]}, "own_bonds_Å": {"C1–C4": 1.51, "C4–C5": 1.53, "C4–C9": 1.53}, "bader_charge_e": -2.03, "bader_charges_e": {"C1": -0.93, "C4": -0.51, "C5": 0.01, "C9": 0.02}, "work_function_eV": {"clean": 4.21, "with_it": 4.27}, "d_band_centre_of_the_bonded_atoms_when_clean_eV": 1.24, "largest_move_of_a_slab_atom_Å": 0.34, "wavenumbers_cm-1": "862i 84 117 153 208 228 240 264 312 397 450 545 588 791 875 922 944 969 1029 1080 1134 1165 1334 1354 1391 1411 1421 1431 1436 2854 2872 2876 2930 2943 2970 2972", "structure_Å": "C1 0.00 0.00 1.03; H2 0.90 -0.14 1.66; H3 0.53 -1.66 0.47; C4 -1.30 -0.39 1.68; C5 -1.20 -1.63 2.56; H6 -2.17 -1.89 3.02; H7 -0.85 -2.52 2.00; H8 -0.48 -1.46 3.39; C9 -1.93 0.76 2.49; H10 -2.04 1.68 1.89; H11 -2.92 0.48 2.87; H12 -1.29 1.01 3.36; Zr(s) 0.60 -1.10 -1.43; Al(s) 0.12 1.58 -0.15; Al(s) 1.06 -3.53 0.00; Al(s) -2.21 -0.68 -0.10"}}, "notes": ["No barrier was sought between the gas and its adsorbed state."], "run_times": ["a search for a fragment's poses with the learned potential PET-MAD (96 atoms): 409 s on 16 vCPUs (Intel Xeon).", "a search for a step's saddles with the learned potential PET-MAD (96 atoms): 1,292 s on 16 vCPUs (Intel Xeon).", "rev-vdW-DF2 search for a saddle and its ends in our DFT code, with the learned potential PET-MAD choosing the steps, 2 runs (96 atoms): 422 to 869 s each on 16 vCPUs (AMD EPYC).", "rev-vdW-DF2 relaxation of a slab in our DFT code (84 atoms): 34 s on 16 vCPUs (Intel Xeon).", "rev-vdW-DF2 single point on a slab in our DFT code, with a search for lower electronic states, 3 runs (84 to 96 atoms): 20 to 404 s each on 16 vCPUs (AMD EPYC, Intel Xeon).", "r²SCAN+rVV10 single point on a slab in our DFT code, with a search for lower electronic states, 2 runs (84 to 96 atoms): 112 to 165 s each on 16 vCPUs (AMD EPYC).", "optB88-vdW single point on a slab in our DFT code, with a search for lower electronic states, 2 runs (84 to 96 atoms): 71 to 138 s each on 16 vCPUs (AMD EPYC, Intel Xeon).", "RPBE single point on a slab in our DFT code, with a search for lower electronic states, 2 runs (84 to 96 atoms): 30 to 102 s each on 16 vCPUs (AMD EPYC, Intel Xeon).", "searches for saddles and their ends with a learned potential, and not DFT (96 atoms): 32 s on one shared H100.", "rev-vdW-DF2 force constants of an adsorbate by finite differences in our DFT code, 2 runs (96 atoms): 474 to 583 s each on 16 vCPUs (AMD EPYC)."]}